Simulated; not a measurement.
{"formula": "ZnMn3O10", "space_group": "P1", "property": "band gap", "method": {"name": "HSE06, without phonons or spin–orbit coupling", "program": "dft", "known_error": "In our tests on 44 magnetic insulators of 3d metals, HSE06 missed the measured gap, mostly an edge of absorption, by 0.7 eV on average, and was usually too wide."}, "notes": ["Those differ slightly, which adds to the error of any difference between the runs, and can by itself fail a check.", "The least direct gap is taken within one spin.", "HSE06's band edges were sought on its k-mesh, at points where the ground state's bands lie at or near their edges, and where its own levels pointed to a narrower gap. So a place that symmetry doesn't fix is usually taken from those bands, and is only rough.", "Excitations within a partly filled d shell can absorb light far below this gap.", "Coordinates of k are in the reciprocal axes of the conventional cell.", "The remaining notes are on the crystal's structure and ground state.", "r²SCAN+U+rVV10 can choose the wrong magnetic order, or give one to a crystal that really has none."], "caution": "The crystal's structure or ground state is in some doubt; see the notes after the results.", "values": {"band_gap_eV": 3.4, "gap_type": "indirect, but nearly direct", "valence_top_at": "near k = (0, 0.33, 0.33)", "conduction_bottom_at": "zone-boundary point k = (0, 0.5, 0)", "least_direct_gap_eV": 3.42, "least_direct_gap_at": "zone-boundary point k = (0, 0.5, 0)", "sizes_of_the_largest_moments_within_atomic_spheres_μB": {"Mn": 2.66, "O": 0.62}}, "structure": {"cell": {"a": 7.561, "b": 7.563, "c": 7.864, "alpha": 66.36, "beta": 84, "gamma": 60.14}, "sites": [["Zn", "1a", 0, 0, 0], ["Zn", "1a", 0.0608, 0.7877, 0.4362], ["Mn", "1a", 0.1732, 0.1779, 0.2187], ["Mn", "1a", 0.3161, 0.4654, 0.218], ["Mn", "1a", 0.4585, 0.7504, 0.2181], ["Mn", "1a", 0.6027, 0.0358, 0.2186], ["Mn", "1a", 0.7449, 0.3222, 0.2169], ["Mn", "1a", 0.8882, 0.6086, 0.2175], ["O", "1a", 0.0656, 0.7022, 0.0722], ["O", "1a", 0.0755, 0.3953, 0.7188], ["O", "1a", 0.1438, 0.3548, 0.3521], ["O", "1a", 0.2205, 0.0148, 0.0738], ["O", "1a", 0.2599, 0.6789, 0.7092], ["O", "1a", 0.3125, 0.6125, 0.3637], ["O", "1a", 0.3465, 0.2893, 0.0866], ["O", "1a", 0.4262, 0.9237, 0.3532], ["O", "1a", 0.4422, 0.5517, 0.7281], ["O", "1a", 0.4865, 0.5808, 0.083], ["O", "1a", 0.574, 0.2075, 0.3518], ["O", "1a", 0.6349, 0.8626, 0.084], ["O", "1a", 0.7151, 0.4965, 0.3494], ["O", "1a", 0.7482, 0.1735, 0.0719], ["O", "1a", 0.8025, 0.0525, 0.7255], ["O", "1a", 0.8138, 0.895, 0.7103], ["O", "1a", 0.8419, 0.7702, 0.3636], ["O", "1a", 0.9176, 0.4325, 0.0829], ["O", "1a", 0.9638, 0.3237, 0.7213], ["O", "1a", 0.9953, 0.0859, 0.3631]], "relaxed_in": "r²SCAN+U+rVV10 (U = 1.7 eV on Mn)", "starting_structure": "a calculated one from the Alexandria database"}, "ground_state": {"method": "r²SCAN+U+rVV10", "program": "dft", "energy_above_hull_meV_per_atom": 76, "band_gap_eV": 1.95, "magnetic_order": "ferrimagnetic", "kind_of_order_is_decided_in_this_method": false}, "notes_on_the_results": {"notes": ["Both edges belong to the majority spin.", "The remaining notes are on the crystal's structure and ground state.", "The crystal's relaxation moved far from the starting structure.", "The crystal's relaxation began in space group R-3 with 28 atoms in the primitive cell, and didn't keep that symmetry.", "The crystal holds O₂ or O₃ units that are hardly reduced. They gain from oxygen's fitted energy without having reacted, so it looks more stable than it is.", "The magnetic order is undecided, since the lowest states are too close to rank with confidence."]}, "run_times": {"this_property": ["HSE06 single point with band energies (28 atoms, 3×3×3 k-mesh, bands at 9 k-points, spin-polarised): 3.5 min on 16 vCPUs (Intel Xeon).", "PBEsol+U single point (28 atoms, 8 k-points, spin-polarised): 25 s on 4 vCPUs (Intel Xeon).", "PBEsol+U single point (28 atoms, 8 k-points, spin-polarised): 17 s on 16 vCPUs (Intel Xeon).", "HSE06 single point with band energies, 2 runs (28 atoms, 3×3×3 k-mesh, bands at 9 k-points, spin-polarised): 15 to 80 min each on 16 vCPUs (Intel Xeon).", "PBEsol+U search for the lowest filling of the orbitals (28 atoms, 8 k-points, spin-polarised, light settings): 45 s on 4 vCPUs (Intel Xeon).", "Together these used 27 vCPU-hours."]}}